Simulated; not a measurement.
{"formula": "Ca2CuGe", "space_group": "P2_1/m", "property": "magnetic moments under pressure", "method": {"name": "r²SCAN, from cells of slightly less and more volume with the shape and atoms relaxed, at 0 K", "program": "dft", "known_error": "In our tests of r²SCAN on three strongly magnetic metals, the net moment's fall with pressure was within 12% of the measured one in two of them, but three times too small in YFe₂, and in 29 crystals whose d ln m/d ln V was 1 or more, another meta-GGA found no magnetic order in half, and typically differed by a factor of two in the rest."}, "caution": "The crystal's structure or ground state is in some doubt; see the notes after the results.", "values": {"log_moment_slope_with_log_volume": 9.59, "hydrostatic_bulk_modulus_GPa": 40.8}, "structure": {"cell": {"a": 5.806, "b": 4.32, "c": 8.262, "beta": 109.58}, "sites": [["Ca", "2e", 0.2101, 0.25, 0.4233], ["Ca", "2e", 0.7139, 0.25, 0.9349], ["Cu", "2e", 0.1809, 0.25, 0.7731], ["Ge", "2e", 0.6541, 0.25, 0.2856]], "relaxed_in": "r²SCAN", "starting_structure": "a calculated one from the Alexandria database"}, "ground_state": {"method": "r²SCAN", "program": "dft", "energy_above_hull_meV_per_atom": 93, "magnetic_order": "ferromagnetic", "kind_of_order_is_decided_in_this_method": false}, "notes_on_the_results": {"notes": ["With 2% less and more volume (steps of 0.02 in ln V), and the shape and atoms relaxed, in the same magnetic order, the pressure changes by +0.85 and −0.78 GPa, which is a bulk modulus of 40.8 GPa. Each 1% of volume changes a by 0.40%, b by 0.18% and c by 0.42%, and the angles too.", "The integral of the spin density's size, which is 0.06 μB per atom, changes by −22.74% when squeezed and by +15.64% when stretched, so d ln m/d ln V is 9.59. The net moment changes by −0.049 and +0.034 μB per formula unit.", "The remaining notes are on the crystal's structure and ground state.", "DFT often gives a metal weak moments that the real one lacks, so this one's may not be real."]}, "run_times": {"this_property": ["r²SCAN relaxation in a fixed cell, 7 runs (8 atoms, 480 k-points, spin-polarised): from 53 s (1 step) to 2.2 min (3 steps) on 16 vCPUs (Intel Xeon), summing to 10 min."]}}